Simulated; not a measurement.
{"formula": "Nd4GaSbS9", "space_group": "Aea2", "property": "Mössbauer parameters", "of": {"nucleus": "121Sb"}, "method": {"name": "r²SCAN", "program": "our DFT code", "known_error": "In our tests its isomer shifts missed 16 measured ones by 0.5 mm/s on average, and its quadrupole couplings missed 83 measured ones of various elements, three of them Sb's, by 10% in the median."}, "notes": ["The parameters are for atoms at rest. Velocities are for the γ ray of 37.13 keV. The coupling is eQVzz, for the ground level's tabulated quadrupole moment Q of −543 mb (Stone, IAEA, INDC(NDS)-0833, 2021).", "The isomer shift is against InSb, from the density at the nucleus by a straight line that is fitted to the measured shifts of 16 sites. In our tests that line put InSb itself at +0.47 mm/s, and not at zero. How well it ranks similar crystals hasn't been tested. Any hyperfine field from the 4f moments of Nd is left out.", "Spin–orbit coupling is left out, which can move the gradients at and beside Sb. In our tests it moved some heavy elements' by next to nothing, and Bi's in Bi₂Se₃ by over half.", "The remaining notes are on the crystal's structure and ground state.", "Nd is calculated as trivalent, with its 4f electrons held in the core, so their moment and levels are left out. Its PAW file is pslibrary's, regenerated with an added f projector that was set by agreement with VASP.", "The gap in r²SCAN is usually too narrow, but the 4f levels that are left out, above all Pr's and Tb's, can really lie inside a wide gap, and make the real one narrower still.", "The ground state leaves out spin–orbit coupling, which may narrow its gap."], "values": {"sites": {"Sb": {"isomer_shift_mm_per_s": -4.48, "quadrupole_coupling_mm_per_s": 11.45, "Vzz_1e21_V_per_m2": -26.1, "asymmetry": 0.68, "Vzz_axis": "at 41° to its shortest bond (to S)"}}}, "structure": {"cell": {"a": 13.83, "b": 14.256, "c": 14.488}, "sites": [["Nd", "8b", 0.1001, 0.173, 0], ["Nd", "8b", 0.1043, 0.1111, 0.4479], ["Nd", "8b", 0.1822, 0.1663, 0.7171], ["Nd", "8b", 0.1857, 0.3914, 0.4892], ["Ga", "8b", 0.0924, 0.3961, 0.2268], ["Sb", "8b", 0.1138, 0.4232, 0.763], ["S", "4a", 0, 0, 0.0058], ["S", "4a", 0, 0, 0.6395], ["S", "8b", 0.0049, 0.1914, 0.8204], ["S", "8b", 0.0693, 0.2529, 0.5749], ["S", "8b", 0.0798, 0.0917, 0.251], ["S", "8b", 0.1004, 0.4097, 0.932], ["S", "8b", 0.1878, 0.3045, 0.1329], ["S", "8b", 0.1998, 0.4857, 0.3113], ["S", "8b", 0.2463, 0.2336, 0.3842], ["S", "8b", 0.2521, 0.0582, 0.5693]], "relaxed_in": "r²SCAN", "starting_structure": "a measured one from the Crystallography Open Database"}, "ground_state": {"method": "r²SCAN", "program": "our DFT code", "energy_above_hull_meV_per_atom": 0, "magnetic_order_without_4f_moments": "none"}, "notes_on_the_results": {"notes": ["By Löwdin's projections, Sb's valence shell holds 1.79 s and 2.43 p electrons, of which the p orbital along the axis of Vzz holds 0.97 electrons, and the two across it 0.73 each on average. These counts move charge from anions to cations, so they compare only between sites with like neighbours, and to about 0.03 electron. In our tests such counts followed large changes of a gradient, but not always those of about 10%. In a few test crystals an s electron was worth about −19 mm/s of shift, and a p electron +1."]}, "run_times": {"this_property": ["Our DFT code, r²SCAN single point with electric field gradients (60 atoms, 32 k-points): 48 s on 16 vCPUs (AMD EPYC).", "Our DFT code, r²SCAN single point (60 atoms, 32 k-points): 1.9 min on 16 vCPUs (Intel Xeon).", "Together these used 42 vCPU-minutes."]}}